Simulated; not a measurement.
{"step": "COOH* → CO2* + H*", "face": "NiSi(111)", "about": "Part of a network of reactions for the thermal atomic layer deposition of NiSi on itself. The slab was cut from the crystal at rev-vdW-DF2's lattice (a = 5.156, b = 3.364, c = 5.600 Å), and is 8.2 Å thick, with its lowest 57% of atoms held and Ni and Si outermost. In rev-vdW-DF2 it had the lowest surface energy, by only 1 to 3%, of 39 endings of 9 low-index faces that aren't polar, each in its smallest cell, at chemical potentials midway between those of the film's equilibria with its two neighbouring solids. In rev-vdW-DF2's tests of this slab with Cl, CO and an adatom, a finer k-mesh than the energies' moved an energy of adsorption by up to 0.01 eV (0.8%), a wider cell (where the site was the same) by 0.009 eV (0.7%), and more held layers by 0.03 eV (2.3%), where the percentages are of those energies' mean size.", "method": "Plane-wave PAW DFT in our DFT code. rev-vdW-DF2 made the structures and vibrations, from starts that learned potentials proposed, and r²SCAN+rVV10, optB88-vdW and RPBE are single points on those structures. optB88-vdW is close kin to rev-vdW-DF2, so their agreement shows little, and RPBE has no dispersion, so it binds large fragments too weakly. A star marks what is adsorbed. Each fragment is alone in its cell on a clean face, where a film that grows is crowded and rough. Energies are electronic, with no zero-point energy unless they say so. The slab is Ni42Si48, with its lowest 51 atoms held, in a cell of 1.16 nm² by 25 Å, with a dipole correction. Its k-mesh is 2×2 shifted for structures and 3×3 shifted for energies, which are extrapolated from a Gaussian smearing of 0.2 eV. Each energy had a search for lower electronic states. rev-vdW-DF2's also tested for a magnet, and the other methods have spin only where it found one. Wavenumbers are with the slab held still, so by the reduced mass the stretch of a bond to one of its atoms is too low, by up to about half where that atom is much the lighter. Reactants and products are each at their lowest found, and apart, from runs that aren't among those timed here. Atoms count as bonded within 1.22 times the sum of their covalent radii plus 0.1 Å, and hollows of different stacking aren't told apart.", "search": "The learned potential PET-MAD began 18 scans and 40 guesses with the bonds half made, and refined the lowest, which it also tried at 24 other places. Another learned potential climbed from 32 copies of the lowest tops. DFT tried 2 of the lowest paths, and a lower one may exist. Moves between sites and conformers are taken to be faster than the step. One calculator jumped between all these structures, which is the likely cause of any warning on its trajectory's energy.", "known_errors": ["Against 15 barriers of small molecules on Ru, Rh, Ir and NiAl, derived from measurements (three are those of functionals that match molecular beams, one of them RPBE), the mean absolute error was 0.41 eV (46% of the mean size) in rev-vdW-DF2, 0.50 (55%) in r²SCAN+rVV10, 0.35 (39%) in optB88-vdW and 0.16 (18%) in RPBE. On average rev-vdW-DF2 put the 7 from the gas 0.56 eV (77%) too low, the 5 splittings on the surface 0.29 eV (31%) too low and the 3 recombinations 0.28 eV (22%) too high. In rev-vdW-DF2, 29 differences between them of over 0.2 eV (0.87 on average) were 58% off, and 86% had the right sign. So rev-vdW-DF2 missed our pass mark (0.2 eV and 25%, with differences under 50% off and 85% right in sign). RPBE met it. Trends between faces are barely tested. No measured case had a halogen, a precursor or a large ligand, or was on Mo or a silicide.", "A random 162 steps were searched again on PET-MAD alone, about three times as hard and from another seed. In rev-vdW-DF2 its top was over 0.1 eV lower (about 14% of a typical barrier) in 24, and that much higher in 11. Only 10 of the lower ones were converged saddles that lead to the products, and those were at most 0.5 eV lower.", "As a test of the program alone, VASP made r²SCAN+rVV10 single points on the same structures for 1099 steps of smaller fragments without spin. Its barriers differed from our DFT code's by a mean 0.004 eV (0.6% of their mean size), and by at most 0.03."], "outcome": "The top is a saddle that was converged on DFT's forces, with a negative curvature along its mode. DFT relaxations from its two sides gave the structures before and after it. Those could stop at 0.05 eV/Å, so either may be a shelf and no true minimum.", "top_above_the_reactants_eV": {"rev-vdW-DF2": 0.68, "r²SCAN+rVV10": 0.77, "optB88-vdW": 0.7, "RPBE": 0.77, "range": "0.09 eV, 12% of their mean size (0.09 eV without RPBE)"}, "reaction_energy_eV": {"rev-vdW-DF2": -0.55, "r²SCAN+rVV10": -0.59, "optB88-vdW": -0.64, "RPBE": -0.63, "range": "0.09 eV, 15% of their mean size (0.09 eV without RPBE)", "signs": "agree"}, "rates": {"about": "By transition-state theory, at kT/h over the highest in free energy of the top and the two sides, with no tunnelling, diffusion or count of equivalent paths. Where two fragments meet, a constant is per site, and is to be multiplied by both coverages. The adsorbate's atoms vibrate harmonically on a rigid slab, with imaginary modes and those under 50 cm⁻¹ raised to that, which understates the entropy of what is loosely bound.", "°C": [200, 300, 400], "forward": {"rev-vdW-DF2_zero_point_change_to_the_top_eV": -0.2, "rev-vdW-DF2_prefactor_over_the_top_at_300_°C_per_s": "4.3e+12", "log10_rate_constant_per_s": {"rev-vdW-DF2": [7.4, 8.4, 9.1], "r²SCAN+rVV10": [6.4, 7.6, 8.4], "optB88-vdW": [7.2, 8.2, 8.9], "RPBE": [6.5, 7.6, 8.4], "range": [1.0, 0.8, 0.7], "range_without_RPBE": [1.0, 0.8, 0.7]}}, "backward": {"rev-vdW-DF2_zero_point_change_to_the_top_eV": -0.07, "rev-vdW-DF2_prefactor_over_the_top_at_300_°C_per_s": "3.1e+12", "log10_rate_constant_per_s": {"rev-vdW-DF2": [0.0, 2.2, 3.8], "r²SCAN+rVV10": [-1.4, 1.1, 2.8], "optB88-vdW": [-1.1, 1.3, 3.0], "RPBE": [-1.7, 0.8, 2.5], "range": [1.7, 1.4, 1.3], "range_without_RPBE": [1.4, 1.1, 1.0]}}}, "in_rev-vdW-DF2": {"apart": {"COOH*": "O to 1 Si; C to 1 Si", "H*": "H to 1 Si", "CO2*": "O to 1 Si; C to 1 Si"}, "along_the_path": {"before": {"eV_against_the_top_on_the_structures_mesh": -0.68, "parting_O3–H4_Å": 0.98, "bonded": "O to 1 Si; C to 1 Si"}, "top": {"eV_against_the_top_on_the_structures_mesh": 0.0, "parting_O3–H4_Å": 1.4, "bonded": "O to 1 Si; C to 1 Si; H to 1 Ni"}, "after": {"eV_against_the_top_on_the_structures_mesh": -1.22, "parting_O3–H4_Å": 4.75, "bonded": "O to 1 Si; C to 1 Si; H to 1 Si"}}, "at_the_top": {"bonds_to_the_slab_Å": {"O1–Si(s)": [1.76], "C2–Si(s)": [1.97], "H4–Ni(s)": [1.69]}, "own_bonds_Å": {"O1–C2": 1.33, "C2–O3": 1.25}, "bader_charge_e": -1.23, "bader_charges_e": {"O1": -1.31, "C2": 0.93, "O3": -1.04, "H4": 0.19}, "work_function_eV": {"clean": 4.92, "with_it": 5.16}, "d_band_centre_of_the_bonded_atoms_when_clean_eV": -2.02, "largest_move_of_a_slab_atom_Å": 0.19, "wavenumbers_cm-1": "1049i 121 169 284 363 437 526 678 775 1012 1179 1531", "structure_Å": "O1 0.00 0.00 1.51; C2 -1.32 -0.01 1.35; O3 -2.05 0.59 2.18; H4 -3.17 0.75 1.35; Si(s) 0.86 -0.08 -0.03; Si(s) -2.20 -0.85 -0.19; Ni(s) -3.83 0.92 -0.20"}}, "run_times": ["a search for a fragment's poses with the learned potential PET-MAD (94 atoms): 679 s on 16 vCPUs (AMD EPYC).", "a search for a step's saddles with the learned potential PET-MAD (94 atoms): 1,496 s on 16 vCPUs (AMD EPYC).", "rev-vdW-DF2 search for a saddle and its ends in our DFT code, with the learned potential PET-MAD choosing the steps (94 atoms): 1,097 s on 16 vCPUs (AMD EPYC).", "rev-vdW-DF2 relaxation of a slab in our DFT code (90 atoms): 40 s on 16 vCPUs (AMD EPYC).", "rev-vdW-DF2 single point on a slab in our DFT code, with a search for lower electronic states, 3 runs (90 to 94 atoms): 27 to 425 s each on 16 vCPUs (AMD EPYC).", "r²SCAN+rVV10 single point on a slab in our DFT code, with a search for lower electronic states, 2 runs (90 to 94 atoms): 126 to 199 s each on 16 vCPUs (AMD EPYC).", "optB88-vdW single point on a slab in our DFT code, with a search for lower electronic states, 2 runs (90 to 94 atoms): 44 to 90 s each on 16 vCPUs (AMD EPYC).", "RPBE single point on a slab in our DFT code, with a search for lower electronic states, 2 runs (90 to 94 atoms): 29 to 48 s each on 16 vCPUs (AMD EPYC).", "searches for saddles and their ends with a learned potential, and not DFT (94 atoms): 18 s on one shared H100.", "rev-vdW-DF2 force constants of an adsorbate by finite differences in our DFT code (94 atoms): 588 s on 16 vCPUs (AMD EPYC)."]}